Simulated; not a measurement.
{"material": "amorphous SiO₂/largely crystalline HfO₂ with an oxide layer of 75% Lu and 25% Gd", "family": "dipole layers between amorphous silica and largely crystalline hafnia", "design": {"dopant": "Lu", "codopant": "Gd", "share": 25}, "added_cations_1e14_per_cm2": {"Gd": 1.81, "Lu": 5.44}, "method": "Learned potentials made this structure. NEP89 quenched the two films, and PET-MAD relaxed them, and then, with every mass set to 25 u, melted the middle of the stack at 5000 K, held it at 3200 K for 4.5 ps, cooled it to 1400 K in 9 ps and then to 100 K, and relaxed it. r²SCAN in VASP at 420 eV (PAW, Γ point, dipole correction) then relaxed it for up to 12 steps, towards 0.12 eV/Å. Atoms tagged 0 stayed where the potentials put them, and those tagged 2 moved as one body. A threshold shift is the vacuum step of a blank, which is the same stack with a layer of HfO₂, less this stack's. The learned potential is poor for open 4f shells, so it melted Y in place of Gd, and only the DFT relaxation tells the two apart. There Gd is trivalent, with its 4f electrons held in the core, so their levels are left out of the gap. Our DFT code has no PAW file of Eu, Gd or Yb with 4f in the core, so VASP calculated these cells. The undoped ones are our DFT code's.", "check_against_measurements": "This method missed its check: for six elements, differences between mean shifts were 0.32 V off, where 0.25 was allowed and predicting no change gives 0.44. That supports a large change's direction, and not its size. The other quantities are unchecked. Measured with Gd alone, in other stacks: about −0.35 V from a cap of unknown dose, though +0.11 V without the gate's silicon overlayer (Caraveo-Frescas et al., Applied Physics Letters, 2012). No measured shift was compared for Lu.", "limits": "There is no silicon channel, gate metal or fixed charge, and the layer was put at the interface by hand. The potentials have no explicit long-range electrostatics. PET-MAD's energies favour large dipoles more than r²SCAN's do, so it probably exaggerates differences between layers. The slab's free faces can set its gap. The melt's height is fixed by an assumed volume for each oxide, which the added thickness mostly repeats.", "note": "This is one small glass. Its step scatters from glass to glass by 0.6 to 1.2 V, depending on the layer, so only the mean of many is a prediction. A state's shares are of its weight inside VASP's PAW spheres, and another division would give other shares.", "zero_of_the_shifts": "The blank only adds HfO₂ to HfO₂, which should shift nothing, yet its vacuum step lies 0.26 ± 0.05 V from that of the stack with no layer, for an unknown cause. So the zero of these shifts is unsure by about that much, and those from the blank were mostly more negative than the measured ones.", "threshold_shift_of_all_cells_V": {"mean": -0.373, "standard_error": 0.072, "cells": 128, "mean_from_the_stack_with_no_layer": -0.108}, "r2SCAN": {"vacuum_step_hafnia_less_silica_eV": -1.113, "slab_gap_eV": 3.865, "highest_filled_state_shares": {"O": 0.9, "Si": 0.0, "Hf": 0.03, "Lu": 0.04, "Gd": 0.03}, "lowest_empty_state_shares": {"O": 0.14, "Si": 0.0, "Hf": 0.86, "Lu": 0.0, "Gd": 0.0}, "threshold_shift_V": -0.283, "largest_force_left_eV_per_angstrom": 0.327, "dopants": {"Gd": {"effective_coordination_number": 5.07, "oxygen_bond_angstrom": 2.275, "share_of_its_oxygens_on_Si": 0.55, "share_of_its_oxygens_on_Hf": 0.55}, "Lu": {"effective_coordination_number": 5.27, "oxygen_bond_angstrom": 2.19, "share_of_its_oxygens_on_Si": 0.6, "share_of_its_oxygens_on_Hf": 0.4}}, "Si_O_Si_bridges": 40, "oxygens_on_one_Si": 16, "O_O_bonds": 0}, "structure_from_the_learned_potentials": {"cell_angstrom": [10.5, 10.5, 29.0], "elements": "O O Si O Si O O O O O Si Si O O O O O O O Si O O Si O O O O O Si O O O O Si O Si O Si O O Si O O O Si O O O Si O Si Si Si Si Si O O O O O O O O O Si Si Si Si O Si O Si O O O Hf O O O O O O O Hf Hf O O O O O Hf Hf O O O O O O Hf Hf O O Hf O Hf O O Hf Hf O Hf Hf O O Hf O Hf O O Hf O O O O O O Hf O Hf O O Hf O O O Hf O Hf Hf O O Hf Hf O O Lu Lu O O O O Lu Lu O Gd O O Lu Lu O O O Gd O", "tags": "11101100100001111100010011001010101110101001101101000000001100000111111121221212111222211121221111211111122112211222122221212222112211121122211211111111111111111111", "positions_angstrom": [[5.246, 0.689, 11.812], [10.174, 4.674, 9.505], [1.3, 0.801, 9.359], [2.556, 7.418, 8.76], [2.687, 3.375, 10.744], [5.781, 8.022, 18.398], [2.048, 0.667, 7.933], [3.734, 3.728, 5.999], [1.454, 9.687, 9.866], [0.396, 8.59, 7.715], [4.088, 7.032, 8.409], [5.14, 9.681, 6.88], [4.251, 5.845, 7.322], [0.932, 0.355, 12.433], [9.963, 8.147, 16.868], [10.088, 2.641, 12.898], [0.287, 7.218, 10.031], [6.671, 2.49, 13.517], [7.866, 5.01, 7.61], [4.957, 4.532, 6.684], [5.914, 10.472, 8.082], [8.349, 10.417, 9.095], [1.022, 4.642, 8.573], [4.654, 8.32, 7.62], [8.039, 1.872, 10.86], [6.485, 9.145, 10.373], [7.579, 8.41, 7.911], [7.849, 2.363, 8.35], [0.002, 1.124, 13.466], [9.134, 9.117, 5.838], [1.79, 3.754, 12.052], [1.551, 3.405, 7.661], [6.856, 4.371, 9.982], [1.189, 8.236, 9.063], [6.818, 9.359, 13.004], [9.791, 5.958, 10.467], [6.439, 6.035, 12.079], [7.139, 3.821, 8.43], [4.228, 3.3, 11.052], [9.204, 5.132, 5.467], [7.405, 3.084, 14.815], [6.347, 9.361, 5.805], [3.873, 10.435, 6.207], [2.255, 4.561, 9.658], [7.782, 10.066, 14.184], [7.524, 7.031, 5.724], [0.677, 4.346, 14.393], [2.257, 1.756, 10.312], [2.306, 0.413, 6.349], [6.227, 3.004, 15.961], [7.704, 5.474, 6.062], [7.001, 9.549, 8.905], [0.225, 5.644, 5.855], [2.143, 3.384, 6.119], [7.676, 8.526, 6.285], [5.615, 3.677, 7.9], [6.231, 4.824, 5.655], [2.024, 1.841, 5.616], [5.314, 6.591, 9.564], [10.324, 1.454, 9.324], [0.423, 7.21, 5.399], [0.58, 5.734, 7.449], [1.295, 9.807, 5.684], [1.266, 4.502, 5.29], [0.193, 8.676, 6.124], [6.613, 5.986, 10.485], [0.38, 4.054, 12.782], [8.673, 1.441, 9.48], [8.242, 6.469, 10.295], [5.714, 9.598, 11.758], [9.652, 6.474, 14.923], [9.983, 8.047, 15.274], [9.028, 7.038, 21.875], [0.469, 3.238, 19.654], [7.279, 9.791, 23.649], [5.531, 8.502, 23.269], [3.777, 0.51, 19.977], [2.033, 4.518, 21.685], [2.106, 8.591, 17.728], [3.782, 2.108, 23.708], [6.799, 6.39, 15.97], [5.404, 0.312, 17.915], [8.681, 2.63, 15.735], [9.035, 3.26, 23.273], [0.28, 0.674, 22.175], [5.536, 4.51, 21.688], [0.284, 2.108, 23.702], [3.882, 3.436, 14.609], [0.389, 8.542, 19.755], [8.012, 4.552, 14.436], [9.029, 8.503, 23.267], [9.055, 9.654, 19.565], [3.776, 9.792, 23.643], [7.28, 7.351, 23.696], [3.154, 3.67, 17.517], [3.865, 6.804, 16.255], [3.625, 3.142, 19.914], [8.5, 7.828, 18.971], [7.28, 5.919, 22.169], [9.68, 4.501, 15.805], [7.297, 5.337, 19.831], [5.408, 5.492, 18.04], [5.406, 9.664, 19.529], [1.893, 5.993, 18.126], [2.031, 9.762, 19.47], [3.778, 7.353, 23.695], [3.78, 4.548, 23.641], [2.122, 4.424, 19.447], [10.486, 1.786, 18.307], [0.276, 9.794, 23.64], [3.779, 5.922, 22.169], [7.154, 6.642, 17.93], [9.214, 5.492, 17.704], [7.284, 2.106, 23.71], [3.781, 0.674, 22.181], [0.282, 4.549, 23.636], [3.667, 7.121, 18.148], [5.534, 9.761, 21.69], [2.031, 7.041, 21.871], [5.535, 3.257, 23.276], [2.033, 1.789, 21.887], [0.184, 0.52, 20.039], [5.53, 7.035, 21.879], [5.798, 2.7, 18.6], [2.028, 9.764, 21.685], [9.033, 4.514, 21.686], [2.033, 3.26, 23.271], [5.534, 1.785, 21.894], [3.934, 1.796, 18.262], [8.623, 2.762, 18.644], [9.031, 1.789, 21.889], [7.282, 0.672, 22.182], [0.86, 1.233, 14.909], [6.863, 0.328, 15.274], [7.262, 0.058, 20.001], [2.029, 8.505, 23.264], [0.211, 5.75, 20.017], [5.33, 4.294, 19.637], [0.28, 5.924, 22.163], [7.285, 4.547, 23.644], [9.024, 9.764, 21.689], [9.173, 4.414, 19.556], [0.242, 7.156, 18.368], [0.281, 7.353, 23.691], [3.67, 8.535, 19.715], [2.124, 2.93, 15.636], [4.908, 1.477, 14.641], [0.77, 8.758, 14.701], [3.432, 0.036, 14.052], [9.119, 0.306, 17.889], [8.504, 8.658, 14.71], [6.195, 2.629, 11.487], [2.124, 10.065, 15.675], [1.845, 0.842, 18.087], [4.795, 4.913, 15.968], [0.398, 3.34, 16.948], [9.026, 0.442, 13.677], [2.954, 10.438, 12.038], [7.246, 1.491, 17.406], [3.75, 5.732, 19.987], [4.319, 8.826, 11.823], [10.084, 5.316, 11.995], [7.561, 6.656, 13.931], [3.526, 1.311, 16.293]]}, "structure_after_r2SCAN": {"cell_angstrom": [10.5, 10.5, 29.0], "elements": "O O Si O Si O O O O O Si Si O O O O O O O Si O O Si O O O O O Si O O O O Si O Si O Si O O Si O O O Si O O O Si O Si Si Si Si Si O O O O O O O O O Si Si Si Si O Si O Si O O O Hf O O O O O O O Hf Hf O O O O O Hf Hf O O O O O O Hf Hf O O Hf O Hf O O Hf Hf O Hf Hf O O Hf O Hf O O Hf O O O O O O Hf O Hf O O Hf O O O Hf O Hf Hf O O Hf Hf O O Lu Lu O O O O Lu Lu O Gd O O Lu Lu O O O Gd O", "tags": "11101100100001111100010011001010101110101001101101000000001100000111111121221212111222211121221111211111122112211222122221212222112211121122211211111111111111111111", "positions_angstrom": [[5.084, 0.736, 11.582], [10.146, 4.685, 9.468], [1.259, 0.829, 9.333], [2.556, 7.418, 8.76], [2.59, 3.427, 10.756], [5.27, 8.324, 18.115], [2.048, 0.667, 7.933], [3.734, 3.728, 5.999], [1.425, 9.71, 9.853], [0.396, 8.59, 7.715], [4.088, 7.032, 8.409], [5.14, 9.681, 6.88], [4.251, 5.845, 7.322], [0.698, 0.55, 12.236], [9.947, 8.503, 16.579], [9.801, 2.805, 12.694], [0.243, 7.252, 9.99], [6.342, 2.718, 13.343], [7.866, 5.01, 7.61], [4.957, 4.532, 6.684], [5.914, 10.472, 8.082], [8.354, 10.4, 9.098], [1.022, 4.642, 8.573], [4.654, 8.32, 7.62], [7.926, 1.833, 10.828], [6.408, 9.135, 10.34], [7.579, 8.41, 7.911], [7.849, 2.363, 8.35], [-0.296, 1.288, 13.248], [9.134, 9.117, 5.838], [1.584, 3.804, 11.973], [1.551, 3.405, 7.661], [6.825, 4.387, 9.967], [1.189, 8.236, 9.063], [6.546, 9.445, 12.936], [9.705, 6.016, 10.352], [6.315, 6.18, 11.951], [7.139, 3.821, 8.43], [4.117, 3.388, 11.116], [9.204, 5.132, 5.467], [7.041, 3.357, 14.641], [6.347, 9.361, 5.805], [3.873, 10.435, 6.207], [2.243, 4.611, 9.648], [7.484, 10.3, 14.057], [7.524, 7.031, 5.724], [0.343, 4.533, 14.225], [2.217, 1.798, 10.279], [2.306, 0.413, 6.349], [5.829, 3.258, 15.75], [7.704, 5.474, 6.062], [7.001, 9.549, 8.905], [0.225, 5.644, 5.855], [2.143, 3.384, 6.119], [7.676, 8.526, 6.285], [5.615, 3.677, 7.9], [6.231, 4.824, 5.655], [2.024, 1.841, 5.616], [5.285, 6.604, 9.509], [10.287, 1.477, 9.294], [0.423, 7.21, 5.399], [0.58, 5.734, 7.449], [1.295, 9.807, 5.684], [1.266, 4.502, 5.29], [0.193, 8.676, 6.124], [6.571, 6.027, 10.394], [0.154, 4.174, 12.63], [8.644, 1.431, 9.482], [8.165, 6.523, 10.13], [5.51, 9.648, 11.625], [9.346, 6.742, 14.73], [9.766, 8.313, 15.001], [8.5, 7.342, 21.536], [-0.054, 3.566, 19.351], [6.75, 10.095, 23.31], [5.003, 8.806, 22.93], [3.295, 0.822, 19.671], [1.505, 4.822, 21.346], [2.088, 9.235, 17.33], [3.254, 2.412, 23.369], [6.317, 6.745, 15.726], [4.918, 0.622, 17.636], [8.33, 2.896, 15.528], [8.506, 3.563, 22.934], [-0.248, 0.978, 21.836], [5.008, 4.814, 21.35], [-0.244, 2.412, 23.363], [3.443, 3.633, 14.377], [-0.06, 8.881, 19.318], [7.614, 4.848, 14.302], [8.501, 8.807, 22.929], [8.584, 9.988, 19.233], [3.248, 10.096, 23.304], [6.752, 7.654, 23.357], [2.692, 4.018, 17.233], [3.345, 7.121, 15.943], [3.09, 3.465, 19.603], [8.042, 8.161, 18.545], [6.752, 6.223, 21.83], [9.305, 4.784, 15.566], [6.778, 5.671, 19.531], [4.904, 5.8, 17.726], [4.888, 9.963, 19.228], [1.363, 6.441, 17.872], [1.588, 10.102, 19.137], [3.249, 7.656, 23.356], [3.252, 4.851, 23.302], [1.614, 4.743, 19.084], [10.0, 2.106, 18.012], [-0.252, 10.097, 23.301], [3.25, 6.225, 21.83], [6.616, 6.933, 17.666], [8.685, 5.771, 17.434], [6.756, 2.41, 23.371], [3.253, 0.978, 21.842], [-0.246, 4.853, 23.298], [3.176, 7.509, 17.82], [5.006, 10.065, 21.352], [1.503, 7.344, 21.532], [5.006, 3.56, 22.937], [1.505, 2.092, 21.548], [-0.349, 0.834, 19.723], [5.002, 7.338, 21.54], [5.306, 3.01, 18.35], [1.5, 10.068, 21.346], [8.504, 4.817, 21.347], [1.505, 3.564, 22.932], [5.005, 2.089, 21.555], [3.462, 2.107, 17.992], [8.113, 3.026, 18.381], [8.503, 2.093, 21.55], [6.754, 0.975, 21.843], [0.512, 1.425, 14.708], [6.533, 0.594, 15.09], [6.763, 0.345, 19.652], [1.501, 8.808, 22.926], [-0.342, 6.017, 19.739], [4.784, 4.617, 19.318], [-0.249, 6.227, 21.824], [6.757, 4.851, 23.305], [8.496, 10.068, 21.35], [8.64, 4.662, 19.278], [-0.432, 7.356, 18.145], [-0.247, 7.657, 23.352], [3.161, 8.828, 19.508], [1.702, 3.154, 15.439], [4.523, 1.777, 14.462], [0.511, 8.979, 14.285], [3.214, 0.226, 13.836], [8.648, 0.605, 17.582], [8.24, 8.947, 14.652], [6.06, 2.625, 11.324], [1.832, 10.265, 15.368], [1.378, 1.305, 17.89], [4.324, 5.254, 15.626], [-0.008, 3.68, 16.738], [8.717, 0.627, 13.45], [2.729, 10.511, 11.885], [6.753, 1.754, 17.21], [3.221, 6.036, 19.656], [4.1, 8.899, 11.662], [9.914, 5.445, 11.884], [7.226, 7.013, 13.762], [3.086, 1.584, 16.041]]}, "run_times": ["melt and quench of 2 cells with the learned potential PET-MAD, 64 runs (164 atoms): 4,223 to 5,994 s each on 4 vCPUs (AMD EPYC).", "r²SCAN relaxation in VASP, 128 runs (164 atoms): 2,207 to 19,687 s each on 16 vCPUs (AMD EPYC, Intel Xeon).", "HSE06 single point in VASP, 4 runs (164 atoms): 1,446 to 2,193 s each on 16 vCPUs (AMD EPYC)."]}